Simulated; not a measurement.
{"formula": "HfZr2Co", "space_group": "Cmcm", "property": "electric field gradients and quadrupole couplings", "method": {"name": "r²SCAN", "program": "dft", "known_error": "In our tests on 74 crystals, none a known magnet or with a U, 83 quadrupole couplings lay typically 10% from the measured ones, but small ones can be far off, and in four salts with nearly degenerate d orbitals Fe's Mössbauer splittings were mostly 1.6 to 3 times too large."}, "notes": ["The gradients are for atoms at rest. Vzz is the tensor's principal value of largest size. A coupling is the size of eQVzz/h, for the isotope's tabulated quadrupole moment Q (Stone, IAEA, INDC(NDS)-0833, 2021).", "Spin–orbit coupling is left out, which can move the gradients at and beside Hf. In our tests it moved some heavy elements' by next to nothing, and Bi's in Bi₂Se₃ by over half.", "The gradients are those of the magnetic state, whose order, uneven filling of the orbitals or slight distortion can give a site a gradient or an asymmetry that the structure's symmetry forbids. Where it makes a site's atoms differ, the largest is given. An NQR line leaves out the hyperfine field of that order, which would split it.", "The remaining notes are on the crystal's structure and ground state.", "r²SCAN puts the magnetic metals Cr, Fe and Co too low in energy beside many of their compounds, so one that has been made can seem unstable, most of all where that element is among its competing phases.", "r²SCAN can give a metal moments that are too large, or that the real one lacks, and can choose the wrong order."], "caution": "Some of these results are doubtful; see the notes after them.", "values": {"sites": {"Hf": {"Vzz_1e21_V_per_m2": -2.77, "asymmetry": 0.65, "isotope": "177Hf", "quadrupole_coupling_size_MHz": 226, "highest_NQR_line_MHz": 46.2}, "Zr": {"Vzz_1e21_V_per_m2": -4.96, "asymmetry": 0.05, "isotope": "91Zr", "quadrupole_coupling_size_MHz": 21.1, "highest_NQR_line_MHz": 6.33}, "Co": {"Vzz_1e21_V_per_m2": 7.66, "asymmetry": 0.08, "Vzz_axis": "along a", "isotope": "59Co", "quadrupole_coupling_size_MHz": 77.8, "highest_NQR_line_MHz": 16.7}}}, "structure": {"cell": {"a": 3.18, "b": 10.717, "c": 9.222}, "sites": [["Hf", "4c", 0, 0.0826, 0.25], ["Zr", "8f", 0, 0.368, 0.0554], ["Co", "4c", 0, 0.7737, 0.25]], "relaxed_in": "r²SCAN", "starting_structure": "a calculated one from the Alexandria database"}, "ground_state": {"method": "r²SCAN", "program": "dft", "energy_above_hull_meV_per_atom": 61, "magnetic_order": "antiferromagnetic"}, "notes_on_the_results": {"notes": ["By Löwdin's projections, Co's d orbitals hold 7.86 electrons, and dxy + dx²−y² − (dxz + dyz)/2 − dz² is +0.05, with z along the axis of Vzz. These counts move charge from anions to cations, so they compare only between sites with like neighbours, and to about 0.03 electron. A positive imbalance makes Vzz more positive, but uneven p orbitals, which aren't counted, often outweigh it.", "At Hf and Zr, a coarser mesh of k-points may change the gradient by up to a quarter, or by 0.04 × 10²¹ V/m² where it is small."]}, "run_times": {"this_property": ["r²SCAN single point with electric field gradients, 2 runs (16 atoms, spin-polarised): 83 s (288 k-points) and 2.6 min (600 k-points) on 16 vCPUs (Intel Xeon).", "r²SCAN single point (16 atoms, 288 k-points, spin-polarised): 1.7 min on 16 vCPUs (Intel Xeon).", "Together these used 91 vCPU-minutes."]}}